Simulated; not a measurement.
{"formula": "Ca2SiSe4", "space_group": "P2_1/m", "property": "effective masses", "method": {"name": "r²SCAN+rVV10 without spin–orbit coupling or phonons, as the bare bands' conductivity masses, averaged over each edge's carriers at 300 K", "program": "The DFT code and BoltzTraP2 26.3.1", "known_error": "In our tests against HSE06 with spin–orbit coupling, r²SCAN's mean masses were 8% off for the electrons of 12 semiconductors and 13% off for the holes of nine, which were mostly too light."}, "notes": ["A carrier's mass is the harmonic mean over directions.", "The distance to the next band is the least at one k-point, among the states within 0.1 eV of the edge.", "Coordinates of k are in the reciprocal axes of the conventional cell.", "The remaining notes are on the crystal's structure and ground state.", "The gap in r²SCAN+rVV10 is typically 20 to 30% too narrow, by our tests."], "caution": "The crystal's structure or ground state is in some doubt; see the notes after the results.", "structure": {"cell": {"a": 6.718, "b": 6.89, "c": 7.949, "beta": 107.34}, "sites": [["Ca", "2e", 0.2286, 0.25, 0.0568], ["Ca", "2e", 0.2432, 0.25, 0.5605], ["Si", "2e", 0.7641, 0.25, 0.1929], ["Se", "2e", 0.5764, 0.25, 0.3854], ["Se", "2e", 0.5821, 0.25, 0.9057], ["Se", "4f", 0.0068, 0.0015, 0.747]], "relaxed_in": "r²SCAN+rVV10", "starting_structure": "a calculated one from the Alexandria database"}, "values": {"electron_mass_mₑ": 0.6, "electron_masses_by_direction_mₑ": {"at 3° from c": 0.34, "at 3° from the normal to the bc plane": 0.93, "along b": 1.0}, "electron_density_of_states_mass_mₑ": 0.65, "effective_density_of_conduction_states_at_300_K_per_cm3": 1.3e+19, "conduction_bottom_at": "zone-boundary point k = (0.5, 0, 0)", "distance_to_the_next_conduction_band_eV": 0.12, "hole_mass_mₑ": 0.66, "hole_masses_by_direction_mₑ": {"along b": 0.3, "at 5° from [101]": 1.4, "at 15° from [10−1]": 1.9}, "hole_density_of_states_mass_mₑ": 0.85, "effective_density_of_valence_states_at_300_K_per_cm3": 1.9e+19, "valence_top_at": "Γ", "distance_to_the_next_valence_band_eV": 0.46}, "ground_state": {"method": "r²SCAN+rVV10", "program": "dft", "energy_above_hull_meV_per_atom": 50, "magnetic_order": "none"}, "notes_on_the_results": {"notes": ["The remaining notes are on the crystal's structure and ground state.", "Another structure of this formula, one from the Materials Project in space group Pnma, lies 41 meV per atom below the crystal."]}, "run_times": {"this_property": ["r²SCAN+rVV10 single point with band energies, 6 runs (14 atoms, 24 k-points): from 9 s (bands at 50 k-points) to 34 s (bands at 230 k-points) on 16 vCPUs, summing to 1.9 min.", "BoltzTraP2, band interpolation and Boltzmann transport (14 atoms, 5 bands, 763 irreducible k-points): 23 s on 4 vCPUs (AMD EPYC).", "Together these used 32 vCPU-minutes."]}}